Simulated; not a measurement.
{"step": "Al(CH3)I* → AlI* + CH3*", "face": "Cu(111)", "about": "Part of a network of reactions for the thermal atomic layer deposition of Cu on itself. The slab was cut from the crystal at rev-vdW-DF2's lattice (a = 3.608 Å), and is 6.2 Å thick, with its lowest 50% of atoms held. In rev-vdW-DF2's tests of this slab with Cl, CO and an adatom, a finer k-mesh than the energies' moved an energy of adsorption by up to 0.02 eV (1.4%), a wider cell (where the site was the same) by 0.03 eV (2.2%), and more held layers by 0.04 eV (3.0%), where the percentages are of those energies' mean size.", "method": "Plane-wave PAW DFT in our DFT code. rev-vdW-DF2 made the structures and vibrations, from starts that learned potentials proposed, and r²SCAN+rVV10, optB88-vdW and RPBE are single points on those structures. optB88-vdW is close kin to rev-vdW-DF2, so their agreement shows little, and RPBE has no dispersion, so it binds large fragments too weakly. A star marks what is adsorbed. Each fragment is alone in its cell on a clean face, where a film that grows is crowded and rough. Energies are electronic, with no zero-point energy unless they say so. The slab is Cu64, with its lowest 32 atoms held, in a cell of 0.90 nm² by 22.5 Å, with a dipole correction. Its k-mesh is 2×2 shifted for structures and 4×4 shifted for energies, which are extrapolated from a Gaussian smearing of 0.2 eV. Each energy had a search for lower electronic states. rev-vdW-DF2's also tested for a magnet, and the other methods have spin only where it found one. Reactants and products are each at their lowest found, and apart, from runs that aren't among those timed here.", "search": "The learned potential PET-MAD began 36 scans and 80 guesses with the bonds half made, and refined the lowest.", "known_errors": ["Against 9 binding energies of H, O and small molecules on Ru, Rh and Ir, derived from measurements, the mean absolute error was 0.33 eV (29% of the mean size) in rev-vdW-DF2, 0.49 (43%) in r²SCAN+rVV10, 0.33 (29%) in optB88-vdW and 0.29 (25%) in RPBE. In rev-vdW-DF2, all of them were too strong. RPBE's error is mostly that of NH₃ and two alkanes, which it binds too weakly or not at all. In rev-vdW-DF2, 7 differences between them of over 0.2 eV (0.61 on average) were 25% off, and 100% had the right sign. So rev-vdW-DF2 missed our pass mark (0.2 eV and 25%, with differences under 50% off and 85% right in sign). Trends between faces are barely tested. No measured case had a halogen, a precursor or a large ligand, or was on Mo or a compound.", "In all 26 whole reactions that were checked against tabulated enthalpies (of metal halides, carbonyls and RuO₄), all four methods put the way from the gaseous precursor to the film too far uphill, by a mean 1.6 to 1.9 eV a molecule (47% to 57% of the mean size). Their spread doesn't show this error, and how it's shared among the steps is unknown.", "A random 162 steps were searched again on PET-MAD alone, about three times as hard and from another seed. In rev-vdW-DF2 its top was over 0.1 eV lower (about 14% of a typical barrier) in 24, and that much higher in 11. Only 10 of the lower ones were converged saddles that lead to the products, and those were at most 0.5 eV lower.", "As a test of the program alone, VASP made r²SCAN+rVV10 single points on the same structures for 1099 steps of smaller fragments without spin. Its barriers differed from our DFT code's by a mean 0.004 eV (0.6% of their mean size), and by at most 0.03."], "outcome": "Its barrier is unknown, which doesn't show that the step is slow. The search with the potential found no path from these reactants to these products.", "reaction_energy_eV": {"rev-vdW-DF2": 0.9, "r²SCAN+rVV10": 0.9, "optB88-vdW": 0.93, "RPBE": 0.83, "range": "0.10 eV, 11% of their mean size (0.03 eV without RPBE)", "signs": "agree"}, "run_times": ["a search for a fragment's poses with the learned potential PET-MAD (70 atoms): 922 s on 16 vCPUs (Intel Xeon).", "a search for a step's saddles with the learned potential PET-MAD (70 atoms): 1,810 s on 16 vCPUs (AMD EPYC)."]}